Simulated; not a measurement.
{"formula": "TaAlSi", "space_group": "Fdd2", "property": "optical response and colour of a metal", "method": {"name": "r²SCAN", "program": "dft", "known_error": "In our tests on 21 metals, its reflectance near 633 nm missed the measured one by 4 percentage points in the median, but by 19 to 28 in copper, TiN and AuAl₂, and in an earlier test by 38 in VN."}, "notes": ["The spectrum is that of independent particles, without local fields or spin–orbit coupling. The free electrons' damping isn't calculated, but taken as 0.1 eV. The transitions between bands are smeared by 0.1 eV, and their lifetimes, which would smooth peaks and dips, are left out.", "A reflectance is a flat surface's at normal incidence, and the colour is that of its mirror reflection in daylight. They and ε are means over polarisations. The film is free-standing and has that mean ε, and the sunlight is AM1.5G. The sphere is far smaller than the wavelength, and a value for a range is a mean over photon energy.", "The lowest plasmon is taken as the first energy at which ε₁ rises through zero with an ε₂ under 2, or under 5 if that zero is sharp. The strongest peak of energy loss can lie far higher. Over 8 eV ε₁ often grazes zero, so the plasmon can be many eV wide, and another zero could have counted. Its energy hasn't been tested against measurement."], "values": {"unscreened_plasma_energy_of_free_electrons_eV": 4.42, "polarisation_of_plasmon_and_onset": "none, as they are those of the mean ε", "lowest_plasmon_eV": 19.55, "interband_onset_eV": null, "reflectance_percent": {"450 nm": 44, "550 nm": 48, "633 nm": 50, "650 nm": 50}, "permittivity_at_633_nm": {"ε1": 11, "ε2": 22}, "interband_ε2": {"0.5 eV": 19, "0.75 eV": 17, "1 eV": 17, "1.25 eV": 16, "1.5 eV": 16, "2 eV": 22, "3 eV": 14, "5 eV": 20}, "colour_CIELAB": {"L*": 75, "a*": 1, "b*": 5, "C*": 5}, "sunlight_absorbed_by_an_opaque_piece_percent": 51, "daylight_through_a_10_nm_film_percent": 24, "width_of_hyperbolic_range_eV": 0.0, "absorption_of_a_small_sphere_in_water_um2_per_um3": {"400 to 700 nm": 12, "700 to 1350 nm": 5.4}, "mean_interband_ε2_from_800_to_2500_nm": 16}, "structure": {"cell": {"a": 4.964, "b": 8.835, "c": 8.396}, "sites": [["Ta", "8a", 0, 0, 0], ["Al", "8a", 0, 0, 0.341], ["Si", "8a", 0, 0, 0.6679]], "relaxed_in": "r²SCAN", "starting_structure": "a calculated one from the Alexandria database"}, "ground_state": {"method": "r²SCAN", "program": "dft", "energy_above_hull_meV_per_atom": 69, "magnetic_order": "none"}, "notes_on_the_results": {"notes": ["The free electrons' plasma energy is 4.42 eV (4.4 along a, 4.4 along b and 4.5 along c). The mean ε₁ first rises through zero at 0.91 eV, but with an ε₂ of 20 that is too damped to count as a plasmon. The lowest zero that is sharp, or has little loss, is the plasmon at 19.55 eV.", "Up to 8 eV, the mean ε₂ of the transitions between bands has local peaks of 22 at 2.0 eV and 21 at 5.0 eV. It is already over 1 at 0.3 eV, the lowest energy that is looked at, so no onset is given. A clear window, in which it stays under 1 just above the plasmon, is looked for only where the plasmon lies under 5 eV.", "At 633 nm, depending on the polarisation, it reflects 52% along a, 51% along b and 47% along c, a contrast of 5 points.", "The absorption of a small sphere of it in water has no strong, clear peak between 0.5 and 5 eV, but rises to 24 μm² per μm³ by 5 eV. The sphere's plasmon needs ε₁ near −3.5 and a small ε₂.", "From 5.10 eV to 5.52 eV, ε₁ is negative for one polarisation and positive for another, and that is the widest of several such stretches. But to count as hyperbolic it has to be larger in size than ε₂ in both, and no such range is 0.05 eV wide. Within that stretch it comes nearest at 5.28 eV, where ε is 1.4 + 20i along a, −2.6 + 20i along b and 2.3 + 19i along c."]}, "run_times": {"this_property": ["r²SCAN single point with independent-particle optics (6 atoms, 9×9×9 k-mesh, 60 bands, k·p interpolation between the k-points): 72 s on 4 vCPUs (AMD EPYC)."]}}